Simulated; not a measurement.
{"formula": "NiMnP2O7", "space_group": "C2", "property": "electronic permittivity and Born charges", "method": {"name": "HSE06 perturbation theory, with the ions held, on the structure from r²SCAN+U (U = 2.4 eV on Ni and 1.7 eV on Mn), in its magnetic order", "program": "dft", "known_error": "In our tests of HSE06 on 15 magnetic insulators, beside four in which it gave no value or didn't finish, the electronic permittivity was typically 6% from the measured one, and no crystal's mean error was much over 10%, except in two compounds of Eu, whose values were 20 and 51% too high."}, "notes": ["The indices and the reflectance, at normal incidence, hold well below the gap and above the vibrations, and the polarisability is by Clausius and Mossotti's relation. A single permittivity is a mean over directions, and the single index and the reflectance follow from the mean electronic permittivity. The principal indices are listed lowest first, and the birefringence is their spread.", "Tensors have x along a and y in the plane of a and b, and a Born tensor is that of the atom at its site's listed position, with a row for each direction of the field. An element's sites are numbered in the structure's order.", "The structure's stability wasn't tested in HSE06.", "The remaining notes are on the crystal's structure and ground state.", "In our tests on oxides, the gap in r²SCAN with a U missed measured ones by 0.5 eV on average, and was about as often too wide as too narrow.", "r²SCAN+U can choose the wrong magnetic order, or give one to a crystal that really has none."], "structure": {"cell": {"a": 6.536, "b": 8.378, "c": 4.507, "beta": 102.61}, "sites": [["Ni", "2a", 0, 0, 0], ["Mn", "2a", 0, 0.3781, 0], ["P", "4c", 0.2157, 0.6757, 0.4094], ["O", "2b", 0, 0.6331, 0.5], ["O", "4c", 0.1265, 0.1837, 0.2872], ["O", "4c", 0.2023, 0.8316, 0.2365], ["O", "4c", 0.2461, 0.5313, 0.2155]], "relaxed_in": "r²SCAN+U (U = 2.4 eV on Ni and 1.7 eV on Mn)", "starting_structure": "a calculated one from the Materials Project"}, "values": {"electronic_permittivity": 3.01, "refractive_index": 1.74, "principal_refractive_indices": [1.725, 1.736, 1.747], "birefringence": 0.022, "reflectance_below_the_gap": 0.072, "electronic_polarisability_Å3_per_formula_unit": 11.5, "electronic_permittivity_tensor": [[3.04, 0, 0.03], [0, 3.01, 0], [0.03, 0, 2.99]], "born_charges_e": [{"site": "Ni", "mean": 2.32, "tensor": [[2.36, 0, 0.03], [0, 2.38, 0], [0.03, 0, 2.22]]}, {"site": "Mn", "mean": 2.49, "tensor": [[2.5, 0, 0.16], [0, 2.61, 0], [0.2, 0, 2.34]]}, {"site": "P", "mean": 3.92, "tensor": [[4.11, 0.23, -0.06], [-0.02, 3.68, -0.01], [-0.11, 0, 3.98]]}, {"site": "O1", "mean": -2.04, "tensor": [[-3.74, 0, 0.79], [0, -1.09, 0], [0.73, 0, -1.28]]}, {"site": "O2", "mean": -1.81, "tensor": [[-1.58, 0.05, -0.69], [-0.02, -1.48, 0], [-0.6, 0.02, -2.36]]}, {"site": "O3", "mean": -1.73, "tensor": [[-1.43, 0.03, 0.02], [0.08, -2.17, 0.69], [0.04, 0.73, -1.59]]}, {"site": "O4", "mean": -1.77, "tensor": [[-1.66, 0.14, 0.24], [0.04, -1.98, -0.67], [0.19, -0.73, -1.67]]}]}, "ground_state": {"method": "r²SCAN+U", "program": "dft", "energy_above_hull_meV_per_atom": 0, "magnetic_order": "antiferromagnetic"}, "run_times": {"this_property": ["HSE06 single point (22 atoms, 12 k-points, spin-polarised): 20 s on 16 vCPUs (AMD EPYC).", "HSE06 DFPT permittivity and Born charges with their ground state (22 atoms, 12 k-points, further k-points of its own for the field's response, spin-polarised): 4.8 min on 16 vCPUs (AMD EPYC).", "Together these used 83 vCPU-minutes."]}}